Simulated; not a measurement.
{"subject": "Segregation of Al to the coincidence interface of Ir(111) with Al-terminated α-Al2O3(0001)", "series": ["Guests at the coincidence interface of Ir(111) with Al-terminated α-Al2O3(0001), in which the guest changes", "Al at the interfaces of Ir (fcc), in which the other material or the faces that meet changes"], "method": "Plane-wave PAW r²SCAN, at a cutoff of 570 eV, with no spin–orbit coupling, zero-point energy or entropy. The periodic cell has 152 sites and one guest for every 0.77 nm² of the interface, 9.4 Å from its images. Its size is fixed, and its second interface, whose atoms are held, is 13.1 Å away across the Ir. The learned potential PET-MAD proposed forms at the interface from 19 starts. r²SCAN relaxed 6 of those forms, mostly the likeliest to be lowest. The perfect crystal, in a cell of 108 sites, was searched likewise. The starts had the guest both on sites and in holes, and an atom that it replaces goes to the perfect crystal. A guest beside a vacancy wasn't tried, and a large one may lie lower there. Nor was it tried on the sites of the Al2O3 or inside that, where it may lie lower. Relaxations ran to 0.015 eV/Å, looser than the program's default, on 6 k-points with a Gaussian smearing of 0.25 eV. Each energy is a single point on 36 k-points, at a smearing of 0.15 eV, with a search for lower electronic states, extrapolated to no smearing. In those the program solves a few k-points and interpolates to the rest, which isn't its default, and the search's trials take a coarser mesh. The other cells' meshes are about as dense. The other methods are such single points on r²SCAN's lowest structures, scaled to their own volume of Ir: PBEsol (510 eV, lengths × 0.9959) and RPBE (510 eV, lengths × 1.011). Neighbours are an element's atoms up to 1.25 times as far as its nearest. A segregation energy is a form's energy less that of the guest's lowest form in the perfect crystal, so a negative one means that the interface binds it. Whether the guest would dissolve or precipitate isn't tested.", "known_errors": "In our tests on 6 cases at interfaces, twice the area moved the lowest segregation energy by 0.04 eV on average (8% of the mean size, and at most 0.11 eV), and the change in the work of separation by 0.07 eV on average (8% of the mean size, and at most 0.18 eV). Harder searches on other potentials found a form over 0.05 eV lower, in the bulk or at the interface, in none of 20 random cases, and on the faces in 4 of 20. None of those tests had a compound wire or SiO2. ", "lab_check": "Too few measurements could be compared to pass or fail our segregation energies at interfaces. Against the only one, a loosely measured enthalpy at Al's interface with Al₂O₃, r²SCAN bound the guest too weakly, by 57% of the measured size.", "clean_interface": {"method": "r²SCAN", "surface_cells_of_wire_and_partner": [3, 1], "angle_between_their_shortest_lattice_vectors_deg": 30.0, "wire_strain_percent": 0, "partner_principal_strains_percent": [-1.1, -1.1], "wire_thickness_A": 13.1, "partner_thickness_A": 9.6, "wire_atoms_in_a_full_layer": 12, "wire_atoms_added_at_the_interface": 0, "wires_outer_layers": [{"atoms": 12, "spacing_from_the_partners_first_layer_A": 2.04}], "pairs_across_the_interface": {"Ir-Al": {"shortest_A": 2.61, "within_3.14_A": {"pairs_per_nm2": 15.6, "mean_A": 2.61}}, "Ir-O": {"shortest_A": 2.55}}, "work_of_separation_J_m2": 1.23, "work_of_parting_one_layer_within_the_wire_J_m2": 4.98, "found_by": "learned potentials' searches over translations and the number of the wire's atoms, with the lowest forms relaxed in r²SCAN. The orientation and termination were chosen, and the interface was kept sharp.", "works_between_the_materials": "They're of this form in a slab with the oxide's far face bare, since a second interface raises them."}, "in_the_perfect_crystal": [{"form": "in place of Ir", "r²SCAN": {"site_without_the_guest": {"neighbours": "12 Ir at a mean 2.72 Å", "Voronoi_volume_A3": 14.2}, "guest_to_neighbours_A": {"Ir": [2.71, 2.71, 2.71, 2.71, 2.71, 2.71, 2.71, 2.71, 2.71, 2.71, 2.71, 2.71]}, "guest_Voronoi_volume_A3": 14.1, "largest_move_of_the_host_A": 0.01, "guest_Bader_charge_e": 2.32}}], "at_the_interface": [{"form": "interstitial, 0.6 Å from the plane, towards the Al2O3", "such_places_per_nm2": 5.21, "r²SCAN": {"nearest_site_of_the_clean_cell_A": 1.74, "guest_to_neighbours_A": {"O": [1.82, 1.82, 1.82], "Ir": [2.46, 2.46, 2.46]}, "guest_Voronoi_volume_A3": 9.9, "largest_move_of_the_host_A": 0.46, "guest_Bader_charge_e": 2.46}}, {"form": "in place of Ir, 3.2 Å from the plane (the tightest site)", "such_places_per_nm2": 5.21, "r²SCAN": {"site_without_the_guest": {"neighbours": "12 Ir at a mean 2.71 Å", "Voronoi_volume_A3": 14.0}, "guest_to_neighbours_A": {"Ir": [2.65, 2.65, 2.65, 2.7, 2.7, 2.7, 2.7, 2.7, 2.7, 2.71, 2.71, 2.71]}, "guest_Voronoi_volume_A3": 13.7, "largest_move_of_the_host_A": 0.03, "guest_Bader_charge_e": 2.35, "segregation_energy_eV": -0.56}}, {"form": "in place of Ir, 3.2 Å from the plane", "such_places_per_nm2": 5.21, "r²SCAN": {"site_without_the_guest": {"neighbours": "12 Ir at a mean 2.71 Å", "Voronoi_volume_A3": 14.0}, "guest_to_neighbours_A": {"Ir": [2.64, 2.65, 2.65, 2.7, 2.7, 2.7, 2.7, 2.7, 2.7, 2.71, 2.71, 2.71]}, "guest_Voronoi_volume_A3": 13.7, "largest_move_of_the_host_A": 0.04, "guest_Bader_charge_e": 2.35, "segregation_energy_eV": -0.47}}, {"form": "in place of Ir, 3.2 Å from the plane", "such_places_per_nm2": 5.21, "r²SCAN": {"site_without_the_guest": {"neighbours": "12 Ir at a mean 2.72 Å", "Voronoi_volume_A3": 14.2}, "guest_to_neighbours_A": {"Ir": [2.66, 2.66, 2.66, 2.7, 2.7, 2.7, 2.7, 2.7, 2.7, 2.79, 2.79, 2.79]}, "guest_Voronoi_volume_A3": 14.1, "largest_move_of_the_host_A": 0.03, "guest_Bader_charge_e": 2.34, "segregation_energy_eV": -0.45}}, {"form": "in place of Ir, 1.0 Å from the plane (the roomiest site)", "such_places_per_nm2": 15.62, "r²SCAN": {"site_without_the_guest": {"neighbours": "1 O at a mean 2.55 Å, 1 Al at a mean 2.61 Å and 9 Ir at a mean 2.72 Å", "Voronoi_volume_A3": 14.5}, "guest_off_that_site_A": 0.34, "guest_to_neighbours_A": {"O": [2.01], "Al": [2.61], "Ir": [2.61, 2.62, 2.68, 2.7, 2.88, 2.9, 2.9, 2.91, 3.03]}, "guest_Voronoi_volume_A3": 14.2, "largest_move_of_the_host_A": 0.23, "guest_Bader_charge_e": 2.26, "segregation_energy_eV": -0.22}}, {"form": "interstitial, 0.6 Å from the plane, towards the Al2O3", "such_places_per_nm2": 5.21, "r²SCAN": {"nearest_site_of_the_clean_cell_A": 1.84, "guest_to_neighbours_A": {"O": [1.87, 1.87, 1.87], "Al": [2.32, 2.78, 2.78, 2.78], "Ir": [2.42, 2.42, 2.42]}, "guest_Voronoi_volume_A3": 10.0, "largest_move_of_the_host_A": 0.43, "guest_Bader_charge_e": 2.44, "segregation_energy_eV": 0.33}}], "cohesion": {"method": "The cell is parted between its two materials by 13 Å of vacuum, with a dipole correction, and relaxed. The change in the work of separation is the guest's energy on the faces less that in its lowest form at the interface (Rice and Wang's measure), so a positive one strengthens it and a negative one embrittles it. This is ideal brittle parting, with no plasticity, and it matters only as far as the guest gathers there. r²SCAN relaxed 3 of the potential's forms on the faces. The two materials stay joined at the cell's second interface.", "lab_check": "This sort missed its lab check, of the sign of a guest's effect on adhesion. With the guest in the lowest form that counted on either face, r²SCAN (in some cases r²SCAN+rVV10) had the right sign in 12 of 13 cases where it lowers a measured adhesion, and in 6 of 11 where it raises one (3 of 11 before we found values on oxides' faces unsound, and stopped counting them). With the guest kept on the wire's face those were 9 of 13 and 9 of 11. Most of the measurements are loose, and a bare face can be far more reactive than a real one.", "with_the_guest_on_the_face_of_the_wire": {"form": "in place of Ir, 2.1 Å beneath the outermost plane of the face of Ir", "r²SCAN": {"site_without_the_guest": {"neighbours": "12 Ir at a mean 2.71 Å", "Voronoi_volume_A3": 14.0}, "guest_to_neighbours_A": {"Ir": [2.63, 2.63, 2.63, 2.7, 2.7, 2.7, 2.7, 2.7, 2.7, 2.73, 2.73, 2.73]}, "guest_Voronoi_volume_A3": 13.7, "largest_move_of_the_host_A": 0.03, "guest_Bader_charge_e": 2.35, "change_in_work_function_eV": -0.06, "segregation_energy_eV": -0.41}, "at_this_coverage": {"r²SCAN": {"J_m2": 0.11, "percent_of_the_clean_work": 9.3}}}, "with_the_guest_on_the_face_of_the_other_material": "No value is given. In this cell a guest there can trade electrons with the wire, through the second interface, which it couldn't once they were parted. "}, "structure": {"about": "The lowest form at the interface, relaxed in r²SCAN, in Å, from the guest outwards. The interface is normal to z.", "cell": [[8.156, 4.709, 0.0], [-8.156, 4.709, 0.0], [0.0, 0.0, 22.631]], "atoms": "Al 0.00 0.00 0.00; O -1.23 -0.74 1.11; O 1.26 -0.70 1.11; O -0.03 1.44 1.11; Ir -1.40 -0.83 -1.84; Ir -0.02 1.63 -1.84; Ir 1.42 -0.80 -1.84; Al 0.00 0.00 2.51; Al -1.36 2.40 0.36; Al -1.40 -2.38 0.36; Al 2.76 -0.02 0.36; Al -2.73 0.00 1.86; Al 1.36 -2.37 1.86; Al 1.37 2.36 1.86; O -2.76 1.56 0.96; O 0.03 -3.17 0.96; O 2.73 1.61 0.96; O -1.48 0.73 3.18; O 0.11 -1.65 3.18; O 1.38 0.92 3.18; Ir -2.75 1.56 -1.77; Ir 2.73 1.60 -1.77; Ir 0.03 -3.16 -1.77; Ir 0.00 0.00 -3.99; O -4.02 -0.85 0.94; O 1.27 3.90 0.94; O 2.75 -3.06 0.94; O 4.13 -0.87 0.96; O -2.73 -1.45 3.09; O 0.11 3.09 3.09; O 2.62 -1.64 3.09; Ir -4.05 -0.79 -1.75; Ir 1.34 3.91 -1.75; Ir 2.71 -3.12 -1.75; Ir 4.11 -0.80 -1.77; Ir -1.35 -2.38 -3.96; Ir -1.38 2.36 -3.96; Ir 2.74 0.02 -3.96; Al -1.37 2.39 3.94; Al -1.39 -2.38 3.94; Al 2.76 -0.01 3.94; Ir -2.72 0.01 -3.98; Ir 1.36 -2.36 -3.98; Ir 1.37 2.35 -3.98; O -3.98 0.74 3.08; O 1.35 -3.82 3.08; O 2.63 3.08 3.08; Al -4.07 2.35 2.08; Al 0.00 -4.70 2.08; Al 4.07 2.35 2.08; Al -2.73 0.01 4.44; Al 1.36 -2.37 4.44; Al 1.37 2.36 4.44; O 4.18 0.74 3.09; Al -5.44 0.00 0.38; O -1.36 -0.90 5.27; O -0.10 1.62 5.27; O 1.46 -0.73 5.27; O 5.34 1.57 0.96; Al 5.44 0.00 1.83; Ir 5.41 1.55 -1.77; O -2.64 1.64 5.27; O -0.10 -3.10 5.27; O 2.74 1.46 5.27; Ir -4.08 2.35 -3.96; Ir -4.08 -2.35 -3.96; Al 0.00 0.00 6.24; Ir 0.00 -1.58 -6.14; Ir -1.36 0.79 -6.14; Ir 1.37 0.79 -6.14; O 5.43 -1.46 3.09; O -2.63 -3.08 5.26; O -1.35 3.82 5.26; O 3.98 -0.74 5.26; Ir -5.44 0.00 -3.90; Al -5.44 0.00 3.91; Ir 5.44 0.00 -3.96; O -4.18 -0.74 5.26; Ir -2.72 -1.57 -6.13; Ir 0.00 3.14 -6.13; Ir 2.72 -1.57 -6.13; O 6.84 -0.70 0.96; Al 5.44 0.00 4.40; Al -1.36 -2.36 6.50; Al -1.36 2.35 6.50; Al 2.72 0.00 6.50; Ir 6.79 -0.75 -1.77; Ir 4.08 0.79 -6.14; O 6.71 0.72 3.09; Ir -4.09 0.79 -6.14; O -1.27 0.79 7.38; O -0.05 -1.50 7.38; O 1.32 0.70 7.38; O -5.43 1.46 5.26; Al -4.08 -2.36 6.23; Al 0.00 4.71 6.23; Al 4.08 -2.35 6.23; O -2.75 -1.65 7.38; O -0.05 3.21 7.38; O 2.81 -1.56 7.38; Ir -5.43 -1.56 -6.14; Ir 5.43 -1.57 -6.14; Al -2.72 0.00 7.90; Al 1.36 -2.35 7.90; Al 1.36 2.35 7.90; O -2.75 3.06 7.38; O -1.27 -3.91 7.38; O 4.03 0.86 7.38; Al -5.44 0.00 6.49; Ir -1.36 -0.78 -8.35; Ir 1.36 -0.78 -8.35; Ir 0.00 1.57 -8.35; O -4.13 0.86 7.38; O -6.70 -0.72 5.26; Ir -2.72 1.57 -8.35; Ir 2.72 1.57 -8.35; Ir 0.00 -3.14 -8.35; Ir -8.15 0.00 -3.96; Ir -6.79 0.77 -6.14; Ir 6.80 0.78 -6.14; O -5.35 -1.56 7.38; Ir -2.71 -3.14 -8.35; Ir -1.36 3.92 -8.35; Ir -4.08 -0.78 -8.35; Ir 4.08 -0.78 -8.35; Al 5.44 0.00 7.90; Ir -1.30 0.81 9.93; Ir -0.05 -1.54 9.93; Ir 1.36 0.72 9.93; O -6.83 0.70 7.38; Ir -5.44 1.57 -8.35; Ir -2.72 -1.63 9.93; Ir -0.05 3.17 9.93; Ir 2.78 -1.54 9.93; Ir 0.00 0.00 -10.51; Ir -2.72 3.07 9.93; Ir -1.30 -3.89 9.93; Ir 4.02 0.82 9.93; Ir -4.13 0.82 9.93; Ir -6.79 -0.78 -8.35; Ir -1.36 2.35 -10.51; Ir -1.36 -2.36 -10.51; Ir 2.72 0.00 -10.51; Ir 1.36 2.36 -10.55; Ir -2.72 0.00 -10.55; Ir 1.36 -2.36 -10.55; Ir -5.38 -1.54 9.93; Ir 0.00 4.71 -10.51; Ir 4.08 -2.35 -10.51; Ir -4.08 -2.35 -10.51; Ir -5.44 0.00 -10.51; Ir 5.44 0.00 -10.55; Ir -6.80 0.72 9.93"}, "run_times": ["relaxations with the learned potential PET-MAD, which propose the guest's sites, 3 runs (108 to 152 atoms): 101 to 269 s each on 16 vCPUs (AMD EPYC, Intel Xeon).", "r²SCAN relaxation, 11 runs (108 to 153 atoms): 135 to 622 s each on 8 vCPUs (AMD EPYC).", "r²SCAN single point, with a search for lower electronic states, in the DFT code, 12 runs (108 to 153 atoms): 302 to 1,971 s each on 16 vCPUs (AMD EPYC, Intel Xeon).", "PBEsol stresses of the perfect crystal, for its lattice, in the DFT code (1 atoms): 5 s on 16 vCPUs (AMD EPYC).", "PBEsol single point, with a search for lower electronic states, in the DFT code, 3 runs (108 to 153 atoms): 151 to 595 s each on 16 vCPUs (AMD EPYC, Intel Xeon).", "PBEsol single point, with a search for lower electronic states, in the DFT code, 2 runs (108 to 152 atoms): 22 to 34 s each on one H200.", "RPBE stresses of the perfect crystal, for its lattice, in the DFT code (1 atoms): 5 s on 16 vCPUs (AMD EPYC).", "RPBE single point, with a search for lower electronic states, in the DFT code, 3 runs (108 to 153 atoms): 181 to 529 s each on 16 vCPUs (AMD EPYC, Intel Xeon).", "RPBE single point, with a search for lower electronic states, in the DFT code, 3 runs (108 to 153 atoms): 30 to 37 s each on one H100.", "r²SCAN relaxation, 7 runs (151 to 153 atoms): 317 to 861 s each on 16 vCPUs (AMD EPYC, Intel Xeon).", "r²SCAN single point, with a search for lower electronic states, in the DFT code (152 atoms): 72 s on one H200.", "PBEsol single point, with a search for lower electronic states, in the DFT code, 2 runs (152 to 153 atoms): 35 to 37 s each on one H100.", "RPBE single point, with a search for lower electronic states, in the DFT code (152 atoms): 35 s on one H200."]}